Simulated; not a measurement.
{"formula": "Ni10GeB3", "space_group": "Fm-3m", "property": "plasma frequency and Fermi velocity", "method": {"name": "r²SCAN", "program": "The DFT code and BoltzTraP2 26.3.1", "known_error": "In our tests on 28 metals, its plasma frequencies missed the measured ones by 13% in the median and were mostly too high, most of all in the magnets Fe and FeSn, at 1.7 and 2.6 times the measured."}, "notes": ["BoltzTraP2 interpolated the bands from 455 irreducible k-points. The sums over the Fermi surface are at 300 K, without spin–orbit coupling. The plasma frequency is Drude's, unscreened. All electrons are taken to have one mean free path λ, which isn't calculated. Correlations that make electrons heavier are left out."], "values": {"plasma_frequency_eV": 2.61, "rms_fermi_velocity_1e5_m_per_s": 2.78, "resistivity_times_mean_free_path_1e-16_ohm_m2": 22.0}, "structure": {"cell": {"a": 10.331}, "sites": [["Ni", "32f", 0.3807, 0.3807, 0.3807], ["Ni", "48h", 0, 0.1665, 0.1665], ["Ge", "8c", 0.25, 0.25, 0.25], ["B", "24e", 0.2731, 0, 0]], "relaxed_in": "r²SCAN", "starting_structure": "a calculated one from the Alexandria database"}, "ground_state": {"method": "r²SCAN", "program": "dft", "energy_above_hull_meV_per_atom": 21, "magnetic_order": "none"}, "notes_on_the_results": {"notes": ["On their own k-mesh, these sums have 0.33 states per eV and atom at the Fermi level."]}, "run_times": {"this_property": ["r²SCAN single point with band energies, 10 runs (28 atoms, 6×6×6 k-mesh): from 17 s (bands at 20 k-points) to 2.0 min (bands at 320 k-points) on 16 vCPUs (Intel Xeon), summing to 11 min.", "BoltzTraP2, band interpolation and Boltzmann transport, 5 runs (28 atoms, 15 bands): from 7 s (20 irreducible k-points) to 11 s (455 irreducible k-points) on 4 vCPUs (AMD EPYC), summing to 40 s.", "Together these used 3.0 vCPU-hours."]}}